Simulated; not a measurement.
{"formula": "K2Cu(SeO4)2·6H2O", "space_group": "P2_1/c", "property": "band gap", "method": {"name": "HSE06, without phonons or spin–orbit coupling", "program": "dft", "known_error": "In our tests on nine magnetic oxides of copper, HSE06's gap was always wider than the measured one, by 1.4 eV on average."}, "notes": ["The least direct gap is taken within one spin.", "HSE06's band edges were sought on its k-mesh, at points where the ground state's bands lie at or near their edges, and where its own levels pointed to a narrower gap. So a place that symmetry doesn't fix is usually taken from those bands, and is only rough.", "Excitations within a partly filled d shell can absorb light far below this gap.", "Coordinates of k are in the reciprocal axes of the conventional cell.", "The remaining notes are on the crystal's structure and ground state.", "r²SCAN can choose the wrong magnetic order, or give one to a crystal that really has none."], "caution": "The crystal's structure or ground state is in some doubt; see the notes after the results.", "values": {"band_gap_eV": 4.6, "gap_type": "indirect, but nearly direct", "valence_top_at": "zone-boundary point k = (0.5, 0, 0)", "conduction_bottom_at": "Γ", "least_direct_gap_eV": 4.62, "least_direct_gap_at": "near k = (0.33, 0, −0.33)", "sizes_of_the_largest_moments_within_atomic_spheres_μB": {"Cu": 0.8}}, "structure": {"cell": {"a": 6.344, "b": 12.225, "c": 9.08, "beta": 102.75}, "sites": [["K", "4e", 0.3478, 0.1634, 0.6478], ["Cu", "2a", 0, 0, 0], ["H", "4e", 0.0078, 0.1859, 0.8714], ["H", "4e", 0.0765, 0.5979, 0.7562], ["H", "4e", 0.1181, 0.1293, 0.268], ["H", "4e", 0.3279, 0.0887, 0.2231], ["H", "4e", 0.3077, 0.5546, 0.3858], ["H", "4e", 0.3156, 0.6355, 0.5222], ["Se", "4e", 0.2638, 0.6373, 0.0739], ["O", "4e", 0.0194, 0.6781, 0.0855], ["O", "4e", 0.0325, 0.1107, 0.8391], ["O", "4e", 0.1875, 0.1221, 0.1827], ["O", "4e", 0.2555, 0.5718, 0.9148], ["O", "4e", 0.2779, 0.5596, 0.4879], ["O", "4e", 0.368, 0.5555, 0.2156], ["O", "4e", 0.4233, 0.7449, 0.0815]], "relaxed_in": "r²SCAN", "starting_structure": "a measured one from the Crystallography Open Database"}, "ground_state": {"method": "r²SCAN", "program": "dft", "energy_above_hull_meV_per_atom": 0, "band_gap_eV": 1.48, "magnetic_order": "ferromagnetic", "kind_of_order_is_decided_in_this_method": false}, "notes_on_the_results": {"notes": ["Both edges belong to the minority spin.", "The remaining notes are on the crystal's structure and ground state.", "The magnetic order is undecided, since the lowest states are too close to rank with confidence."]}, "run_times": {"this_property": ["HSE06 single point with band energies (62 atoms, 12 k-points, bands at 6 k-points, spin-polarised): 83 s on 32 vCPUs (Intel Xeon)."]}}